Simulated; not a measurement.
{"formula": "Tl2HfI5Br", "space_group": "I4mm", "property": "relaxed structure and formation energy", "method": {"name": "r²SCAN+rVV10", "program": "our DFT code", "known_error": "On layered crystals in our tests, it missed measured formation enthalpies by 0.08 eV per atom and volumes by 1.9% on average. Its competing phases and elements may have used any of our builds. Put on one zero, their energies agreed within 0.13 meV per atom in nine of ten, but about one magnetic run in fifty ended in another state."}, "notes": ["The values with spin–orbit coupling rest on a further run, with no atom moved. All the others leave it out. In our tests on six compounds, our DFT code and VASP differed by 0.01 eV per atom on average in the coupling's effect on the formation energy.", "The hull is built from a list of measured and predicted phases of these elements, in the same method. Most of those were relaxed by a learned potential and then loosely by DFT, which in a few left the potential's cell as it was.", "In our tests the cohesive energies of 22 transition metals missed by 0.4 eV per atom on average, and a compound carries its elements' errors in proportion.", "Without spin–orbit coupling, which lowers free atoms of Tl, Pb, Bi and Po, the cohesive energy is too high.", "A label such as I1 counts that element's sites, in the structure's order.", "Our list of phases has no other structure of this formula, so none was compared.", "The gap of a halide in r²SCAN+rVV10 is typically 25 to 35% too narrow, by our tests.", "With spin–orbit coupling a gap in r²SCAN+rVV10 is usually too narrow, so it needn't be nearer the real one than the gap without."], "caution": "Some of these results are doubtful; see the notes after them.", "structure": {"cell": {"a": 8.025, "c": 10.86}, "sites": [["Tl", "4b", 0, 0.5, 0], ["Hf", "2a", 0, 0, 0.2154], ["I", "2a", 0, 0, 0.9564], ["I", "8c", 0.2502, 0.2502, 0.2078], ["Br", "2a", 0, 0, 0.4513]], "relaxed_in": "r²SCAN+rVV10", "before_relaxation": {"source": "a calculated one from the Alexandria database", "space_group": "I4mm", "cell": {"a": 8.231, "c": 11.898}, "sites": [["Tl", "4b", 0, 0.5, 0], ["Hf", "2a", 0, 0, 0.1717], ["I", "2a", 0, 0, 0.9322], ["I", "8c", 0.2469, 0.2469, 0.1673], ["Br", "2a", 0, 0, 0.3875]]}}, "values": {"formation_energy_eV_per_atom": -0.959, "energy_above_hull_meV_per_atom": 44, "cohesive_energy_eV_per_atom": 3.2, "band_gap_eV": 2.06, "gap_is_direct": false, "least_direct_gap_eV": 2.09, "density_g_per_cm3": 6.18, "volume_Å3_per_atom": 38.85, "magnetic_order": "none", "formation_energy_with_spin_orbit_eV_per_atom": -0.907, "band_gap_with_spin_orbit_eV": 1.86, "least_direct_gap_with_spin_orbit_eV": 1.86, "dimensions_of_bonding": 2, "is_polar": true, "nearest_neighbours_Å": {"Hf–Br": 2.56, "Hf–I": 2.81, "Tl–I": 3.63}, "neighbours": {"Tl": "10 I (4 at 3.63, 2 at 4.04 and 4 at 4.26 Å)", "Hf": "1 Br at 2.56 Å and 5 I (1 at 2.81 and 4 at 2.84 Å) [HfBrI₅ octahedron]", "I1": "1 Hf at 2.81 Å and 4 Tl at 4.04 Å", "I2": "1 Hf at 2.84 Å and 4 Tl (2 at 3.63 and 2 at 4.26 Å)", "Br": "1 Hf at 2.56 Å"}, "shortest_distances_of_other_pairs_Å": {"Tl–Br": 4.05}, "lowest_mixture_of_other_formulas": [{"formula": "Tl2HfI6", "space_group": "P2_1/c", "share_of_atoms": 0.833, "formation_energy_eV_per_atom": -0.931, "structure_is_from": "Alexandria"}, {"formula": "Tl2HfBr6", "space_group": "P2_1/c", "share_of_atoms": 0.167, "formation_energy_eV_per_atom": -1.362, "structure_is_from": "OQMD"}], "energy_above_that_mixture_meV_per_atom": 44}, "notes_on_the_results": {"notes": ["DFT reaches this structure both by itself and after a learned potential has taken the relaxation's first steps. No distortion of lower symmetry was looked for, except any that an order of spins or orbitals brings, so the crystal may be unstable against one.", "The crystal's relaxation moved far from the starting structure.", "Through its 10 I, Tl shares faces with 6 Tl and 2 Hf, edges with 2 Hf, and corners with 10 Tl. Through its 5 I and 1 Br, Hf shares faces with 4 Tl, and edges with 4 Tl.", "The strongest bonds, judged by their lengths, form layers, and the shortest contact between those is I–I at 3.91 Å.", "The formation energy is relative to hcp Tl, hcp Hf, solid I₂ and solid Br₂.", "No moments survive from a start with parallel spins.", "The band gap is indirect, from the zone-boundary point k = (0.5, 0.5, 0) to Γ. The least direct gap lies at Γ. Here k is in the reciprocal axes of the conventional cell."]}, "run_times": {"relaxation_and_ground_state": ["The learned potential PET-MAD, first guess at the structure, which DFT may not use (9 atoms): 13 s on 4 vCPUs (Intel Xeon).", "Our DFT code, r²SCAN+rVV10 single point, 3 runs (9 atoms): from 11 s (16 k-points) to 30 s (3×3×3 k-mesh, spin-polarised) on 4 vCPUs (Intel Xeon), summing to 68 s.", "Our DFT code, r²SCAN+rVV10 relaxation, 3 runs (9 atoms): from 15 s (16 k-points, 2 steps) to 36 s (3×3×3 k-mesh, 7 steps) on 4 vCPUs (Intel Xeon), summing to 82 s.", "Our DFT code, r²SCAN+rVV10 relaxation (9 atoms, 5×5×5 k-mesh, 2 steps): 7 s on 16 vCPUs (Intel Xeon).", "Our DFT code, r²SCAN+rVV10 single point with band energies, 4 runs (9 atoms, 3×3×3 k-mesh): from 13 s (bands at 5 k-points) to 24 s (bands at 30 k-points) on 4 vCPUs (Intel Xeon), summing to 69 s.", "Our DFT code, r²SCAN+rVV10+SOC single point with band energies, 2 runs (9 atoms, 16 k-points): 12 s (bands at 9 k-points) and 22 s (with a search for the band edges over many further k-points) on 16 vCPUs (Intel Xeon).", "Together these used 26 vCPU-minutes."]}}